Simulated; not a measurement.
{"formula": "Cs2NiICl6", "space_group": "I4/mmm", "property": "band gap", "method": {"name": "HSE06, without phonons or spin–orbit coupling", "program": "dft", "known_error": "In our tests on 44 magnetic insulators of 3d metals, HSE06 missed the measured gap, mostly an edge of absorption, by 0.7 eV on average, and was usually too wide."}, "notes": ["Whether the gap is direct is judged in the zone of the magnetic cell, which is twice as large as the crystal's primitive cell and folds its bands.", "HSE06 can hold up moments and open a false gap in a compound that is really a metal, as many with one d electron or a mixed valence are.", "HSE06 with spin–orbit coupling isn't set up here for magnets.", "Spin–orbit coupling, which is left out, may change this gap.", "The remaining notes are on the crystal's structure and ground state.", "The ground state's two gaps alone don't show whether spin–orbit coupling has inverted the bands.", "r²SCAN+U+rVV10 can choose the wrong magnetic order, or give one to a crystal that really has none."], "caution": "The crystal's structure or ground state is in some doubt; see the notes after the results.", "values": {"band_gap_eV": 0.12, "gap_type": "indirect", "least_direct_gap_eV": 0.17, "band_gap_with_spin_orbit_eV": null, "sizes_of_the_largest_moments_within_atomic_spheres_μB": {"Ni": 1.34, "I": 0.13}}, "structure": {"cell": {"a": 7.746, "c": 10.269}, "sites": [["Cs", "4d", 0, 0.5, 0.25], ["Ni", "2a", 0, 0, 0], ["I", "2b", 0, 0, 0.5], ["Cl", "4e", 0, 0, 0.2553], ["Cl", "8h", 0.2066, 0.2066, 0]], "relaxed_in": "r²SCAN+U+rVV10 (U = 2.4 eV on Ni)", "starting_structure": "a calculated one from the Alexandria database"}, "ground_state": {"method": "r²SCAN+U+rVV10", "program": "dft", "energy_above_hull_meV_per_atom": 131, "band_gap_eV": 0.0, "band_gap_with_spin_orbit_eV": 0.09, "magnetic_order": "antiferromagnetic"}, "notes_on_the_results": {"notes": ["The remaining notes are on the crystal's structure and ground state.", "The crystal comes out as a metal with its U, which suits insulators: a U favours moments, and an order of charges or orbitals that would open a gap can be missed."]}, "run_times": {"this_property": ["HSE06 single point with band energies, 4 runs (20 atoms, 32 k-points, spin-polarised): from 40 s (bands at 3 k-points) to 69 s (bands at 1 k-point) on 32 vCPUs, summing to 3.5 min.", "PBEsol+U single point, 2 runs (20 atoms, 4 k-points, spin-polarised): 14 to 15 s each on 4 vCPUs (Intel Xeon).", "PBEsol+U search for the lowest filling of the orbitals (20 atoms, 4 k-points, spin-polarised, light settings): 90 s on 4 vCPUs (Intel Xeon).", "Together these used 2.0 vCPU-hours."]}}